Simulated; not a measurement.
{"formula": "Au6Zn5Sn", "space_group": "P2/m", "property": "Mössbauer parameters", "of": {"nucleus": "119Sn"}, "method": {"name": "r²SCAN", "program": "dft", "known_error": "In our tests its isomer shifts missed 27 measured ones by 0.12 mm/s on average, and its splittings were typically a quarter off, and too large for tin(II)."}, "notes": ["The parameters are for atoms at rest. Velocities are for the γ ray of 23.87 keV. The splitting has the sign of eQVzz, for the excited level's tabulated quadrupole moment Q of −132 mb (Stone, IAEA, INDC(NDS)-0833, 2021).", "The isomer shift is against CaSnO₃ or SnO₂, from the density at the nucleus by a straight line that is fitted to the measured shifts of 27 sites. How well it ranks similar crystals hasn't been tested.", "Spin–orbit coupling is left out, which can move the gradients at and beside Au and Sn. In our tests it moved some heavy elements' by next to nothing, and Bi's in Bi₂Se₃ by over half."], "structure": {"cell": {"a": 4.497, "b": 6.644, "c": 6.814, "beta": 100.89}, "sites": [["Au", "2i", 0, 0.2301, 0], ["Au", "4o", 0.2965, 0.2376, 0.6482], ["Zn", "1d", 0.5, 0, 0], ["Zn", "2m", 0.1986, 0, 0.3243], ["Zn", "2n", 0.1874, 0.5, 0.3411], ["Sn", "1e", 0.5, 0.5, 0]], "relaxed_in": "r²SCAN", "starting_structure": "a calculated one from the Alexandria database"}, "values": {"sites": {"Sn": {"isomer_shift_mm_per_s": 2.09, "quadrupole_splitting_mm_per_s": 0.58, "Vzz_1e21_V_per_m2": -6.8, "asymmetry": 0.4, "Vzz_axis": "at 51° to its shortest bond (to Au)"}}}, "ground_state": {"method": "r²SCAN", "program": "dft", "energy_above_hull_meV_per_atom": 81, "magnetic_order": "none"}, "notes_on_the_results": {"notes": ["At Sn, a coarser mesh of k-points changes the quadrupole splitting by 0.03 mm/s.", "By Löwdin's projections, Sn's valence shell holds 1.72 s and 3.39 p electrons, of which the p orbital along the axis of Vzz holds 1.20 electrons, and the two across it 1.09 each on average. These counts move charge from anions to cations, so they compare only between sites with like neighbours, and to about 0.03 electron. In our tests an imbalance of under 0.2 electron followed the gradient poorly. In a few test crystals an s electron was worth about +3.6 mm/s of shift, and a p electron −0.4."]}, "run_times": {"this_property": ["r²SCAN single point with electric field gradients, 2 runs (12 atoms): 36 s (440 k-points) and 45 s (980 k-points) on 16 vCPUs (Intel Xeon).", "r²SCAN single point (12 atoms, 440 k-points): 18 s on 16 vCPUs (AMD EPYC).", "Together these used 26 vCPU-minutes."]}}